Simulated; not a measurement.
{"formula": "SrCuMg(PO4)2", "space_group": "P-1", "property": "effective masses", "method": {"name": "r²SCAN without spin–orbit coupling or phonons, as the bare bands' conductivity masses, averaged over each edge's carriers at 300 K", "program": "The DFT code and BoltzTraP2 26.3.1", "known_error": "We have no test on magnets or on bands as narrow as its electrons' and holes', whose masses depend strongly on the functional, and whose real carriers often hop as small polarons."}, "notes": ["A carrier's mass is the harmonic mean over directions.", "The distance to the next band is the least at one k-point, among the states within 0.1 eV of the edge.", "The moments are held in their order, which a real crystal may have lost at 300 K. Another order, even of nearly the same energy, can halve or double a heavy mass.", "Values are capped at 50 mₑ. A heavier mass is only rough, and the interpolation's noise can make it far too light.", "Coordinates of k are in the reciprocal axes of the conventional cell.", "The remaining notes are on the crystal's structure and ground state.", "r²SCAN can choose the wrong magnetic order, or give one to a crystal that really has none."], "caution": "Some of these results are doubtful; see the notes after them.", "structure": {"cell": {"a": 5.608, "b": 6.594, "c": 9.093, "alpha": 109.23, "beta": 101.69, "gamma": 99.38}, "sites": [["Sr", "2i", 0.2348, 0.2005, 0.4383], ["Cu", "2i", 0.1424, 0.8545, 0.0461], ["Mg", "2i", 0.4992, 0.4186, 0.15], ["P", "2i", 0.1097, 0.5732, 0.2559], ["P", "2i", 0.3429, 0.0275, 0.7991], ["O", "2i", 0.1181, 0.4029, 0.0919], ["O", "2i", 0.1224, 0.9347, 0.8562], ["O", "2i", 0.1388, 0.4806, 0.7022], ["O", "2i", 0.153, 0.8046, 0.2482], ["O", "2i", 0.2476, 0.9874, 0.6212], ["O", "2i", 0.3417, 0.5558, 0.3725], ["O", "2i", 0.4496, 0.1024, 0.1748], ["O", "2i", 0.4603, 0.2766, 0.9058]], "relaxed_in": "r²SCAN", "starting_structure": "a calculated one from the Materials Project"}, "values": {"electron_mass_mₑ": 23, "electron_masses_by_direction_mₑ": {"at 12° from [110]": 11, "at 12° from the normal to the ab plane": 45, "at 18° from [1−10]": "over 50"}, "electron_density_of_states_mass_mₑ": 16, "effective_density_of_conduction_states_at_300_K_per_cm3": 1.5e+21, "conduction_bottom_at": "zone-boundary point k = (0, 0.5, 0)", "distance_to_the_next_conduction_band_of_its_spin_eV": 3.2, "hole_mass_mₑ": 8.0, "hole_masses_by_direction_mₑ": {"along a": 2.7, "at 10° from b": "over 50", "normal to the ab plane": "over 50"}, "hole_density_of_states_mass_mₑ": 12, "effective_density_of_valence_states_at_300_K_per_cm3": 9.9e+20, "valence_top_at": "zone-boundary point k = (0, 0.5, −0.5)", "distance_to_the_next_valence_band_of_its_spin_eV": 0.24}, "ground_state": {"method": "r²SCAN", "program": "dft", "energy_above_hull_meV_per_atom": 11, "magnetic_order": "antiferromagnetic"}, "notes_on_the_results": {"notes": ["Electrons, whose edge lies at the zone-boundary point k = (0, 0.5, 0): 10.7 mₑ at 12° from [110], 45.4 at 12° from the normal to the ab plane and 70 at 18° from [1−10], with a harmonic mean of 23.1. Their density-of-states mass, with all bands and valleys, is 15.6 mₑ. At the edge's own wavevector, the next band of its spin lies 4.79 eV higher. Among the states within 0.1 eV of the edge, that vertical distance falls to about 3.20 eV.", "The valence band comes within 0.02 eV of its top at the zone-boundary point k = (0, 0.5, 0) too.", "Holes, whose edge lies at the zone-boundary point k = (0, 0.5, −0.5): 2.73 mₑ along a, 130 at 10° from b and 1700 normal to the ab plane, with a harmonic mean of 8.00. Their band comes within 0.02 eV of that edge at the zone-boundary point k = (0, 0.5, 0), where the gap counts as direct. Their density-of-states mass, with all bands and valleys, is 11.6 mₑ. At the edge's own wavevector, the next band of its spin lies 0.33 eV lower. Among the states within 0.1 eV of the edge, that vertical distance falls to about 0.24 eV.", "HSE06 puts the valence top at zone-boundary point k = (0, 0, 0.5), so the holes' masses may differ from these.", "The gap of these bands, 1.70 eV, is well under HSE06's, 4.33, but HSE06 can overstate the gaps of such compounds, so either may be the nearer.", "The remaining notes are on the crystal's structure and ground state.", "Without a U, the gap in r²SCAN of a compound with moments on an open d shell can be several times too narrow."]}, "run_times": {"this_property": ["r²SCAN single point with band energies, 4 runs (26 atoms, 140 k-points, spin-polarised): from 2.1 min (bands at 110 k-points) to 3.1 min (bands at 262 k-points) on 16 vCPUs, summing to 9.7 min.", "BoltzTraP2, band interpolation and Boltzmann transport (26 atoms, 6 bands, 344 irreducible k-points): 4 s on 4 vCPUs (AMD EPYC).", "Together these used 2.6 vCPU-hours."]}}